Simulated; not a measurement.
{"formula": "Ca3Pt2Sn7", "space_group": "Cmmm", "property": "orbital make-up of the electronic states", "method": {"name": "r²SCAN, with Löwdin's projections of the states", "program": "our DFT code", "known_error": "In our tests on 61 crystals, our DFT code and VASP agreed within 0.05 eV on a centre and 1 point on a share nine times in ten, but another choice of orbitals often changes a share by 10 to 60% of itself, and typically moves a centre by 0.1 eV, or by 0.3 for an early metal's d and 0.7 for a metal's p."}, "notes": ["Our DFT code projects the states on free atoms' orbitals, made orthogonal by Löwdin's method, and our own script averages over energy, so counts and shares are approximate.", "A shell's centre is the mean energy of the middle 80% of its filled states, over all its element's atoms, and its marks are the means around their 10% and 90% points. Its count includes its share of the bonds, so a formally empty shell has one too.", "Energies are from the Fermi level, and states are counted down to −12 eV, or −17 for Sn 5s and Sn 5p. A shell may have gaps between its marks, so its centre is a mean and needn't be a level. Weight in a distant band can pull a mark far out, and the centre too.", "Densities of states are of both spins, and are converged to about 5%, except beside narrow peaks and in dips. Those at the Fermi level are averaged over about 0.1 eV, so beside a steep edge they take in its tail.", "The rest of the states lies in shells that aren't named, such as most elements' outer s, or in no orbital, as between the atoms. Most metals' empty p shells aren't projected on, so their neighbours' counts and shares take in part of that weight.", "The empty d shell of Ca is projected on for the shares, and not for the counts.", "The d shell of Ca is wide enough to take in part of the neighbours' states, so its weight at the Fermi level can be too high.", "These states are calculated without spin–orbit coupling, which would split Pt 5d and Sn 5p.", "The remaining notes are on the crystal's structure and ground state.", "r²SCAN puts grey tin, the reference for Sn, about 0.1 eV per atom too far below white tin, the metal (against the real difference in Mehl et al., arXiv:2010.07168). So a metal's formation energy can be about 0.1 eV too high for each Sn atom, as our fit to measured intermetallics also finds, with a wide scatter. That changes its energy above the hull only where elemental Sn is a competing phase."], "values": {"filled_shells": {"Pt 5d": {"electrons_per_atom": 9.1, "centre_eV": -3.78, "lower_mark_eV": -5.3, "upper_mark_eV": -2.0}, "Sn 5s": {"electrons_per_atom": 1.6, "centre_eV": -7.37, "lower_mark_eV": -9.9, "upper_mark_eV": -2.1}, "Sn 5p": {"electrons_per_atom": 2.9, "centre_eV": -3.04, "lower_mark_eV": -7.2, "upper_mark_eV": -0.6}}, "states_at_the_fermi_level_per_eV_per_atom": 0.43, "mean_states_per_eV_per_atom_in_ranges_from_the_fermi_level": {"−1.5 to 0 eV": 0.45, "−0.3 to 0 eV": 0.41, "0 to 0.3 eV": 0.41, "0 to 1.5 eV": 0.34}, "shares_at_the_fermi_level_percent": {"Sn 5p": 55, "Ca 3d": 17, "Sn 5s": 13, "Pt 5d": 9, "the rest": 6}, "states_at_the_fermi_level_per_eV_per_atom_of_its_element": {"Ca 3d": 0.3, "Pt 5d": 0.24, "Sn 5s": 0.094, "Sn 5p": 0.41}}, "structure": {"cell": {"a": 4.651, "b": 28.514, "c": 4.636}, "sites": [["Ca", "2a", 0, 0, 0], ["Ca", "4j", 0, 0.3209, 0.5], ["Pt", "4i", 0, 0.1314, 0], ["Sn", "2c", 0.5, 0, 0.5], ["Sn", "4i", 0, 0.2217, 0], ["Sn", "4i", 0, 0.4155, 0], ["Sn", "4j", 0, 0.0839, 0.5]], "relaxed_in": "r²SCAN", "starting_structure": "a calculated one from the Alexandria database"}, "ground_state": {"method": "r²SCAN", "program": "our DFT code", "energy_above_hull_meV_per_atom": 76, "magnetic_order": "none"}, "notes_on_the_results": {"notes": ["Within 1.5 eV of the Fermi level the density of states, per eV and atom and averaged over about 0.1 eV, is highest (0.53) at the upper end of that range. Within 1.5 eV of the Fermi level it is lowest (0.25) at +0.85 eV."]}, "run_times": {"this_property": ["Our DFT code, r²SCAN single point with density of states, 2 runs (12 atoms, 8×8×8 k-mesh, 14×14×14 k-mesh for the density of states): 85 to 93 s each on 16 vCPUs (AMD EPYC).", "Of these, the runs added for the analysis of the shells (methods run: r²SCAN) used 25 vCPU-minutes.", "Of these, the runs added for the analysis of the Fermi level (methods run: r²SCAN) used 23 vCPU-minutes.", "A calculation may also rest on runs that weren't added for it."]}}